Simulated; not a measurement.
{"formula": "Nb2PdS5", "space_group": "C2/m", "property": "orbital make-up of the electronic states", "method": {"name": "r²SCAN, with Löwdin's projections of the states", "program": "our DFT code", "known_error": "In our tests on 61 crystals, our DFT code and VASP agreed within 0.05 eV on a centre and 1 point on a share nine times in ten, but another choice of orbitals often changes a share by 10 to 60% of itself, and typically moves a centre by 0.1 eV, or by 0.3 for an early metal's d and 0.7 for a metal's p."}, "notes": ["Our DFT code projects the states on free atoms' orbitals, made orthogonal by Löwdin's method, and our own script averages over energy, so counts and shares are approximate.", "A shell's centre is the mean energy of the middle 80% of its filled states, over all its element's atoms, and its marks are the means around their 10% and 90% points. Its count includes its share of the bonds, so a formally empty shell has one too.", "Energies are from the Fermi level, and states are counted down to −12 eV, or −17 for Nb 4d and S 3p. A shell may have gaps between its marks, so its centre is a mean and needn't be a level. Weight in a distant band can pull a mark far out, and the centre too.", "Densities of states are of both spins, and are converged to about 5%, except beside narrow peaks and in dips. Those at the Fermi level are averaged over about 0.1 eV, so beside a steep edge they take in its tail.", "The rest of the states lies in shells that aren't named, such as most elements' outer s, or in no orbital, as between the atoms. Most metals' empty p shells aren't projected on, so their neighbours' counts and shares take in part of that weight."], "values": {"filled_shells": {"Pd 4d": {"electrons_per_atom": 8.9, "centre_eV": -3.11, "lower_mark_eV": -5.3, "upper_mark_eV": -1.4}, "Nb 4d": {"electrons_per_atom": 4.0, "centre_eV": null, "lower_mark_eV": null, "upper_mark_eV": -0.6}, "S 3p": {"electrons_per_atom": 4.4, "centre_eV": -3.47, "lower_mark_eV": -5.8, "upper_mark_eV": -1.3}}, "states_at_the_fermi_level_per_eV_per_atom": 0.26, "mean_states_per_eV_per_atom_in_ranges_from_the_fermi_level": {"−1.5 to 0 eV": 0.45, "−0.3 to 0 eV": 0.29, "0 to 0.3 eV": 0.16, "0 to 1.5 eV": 0.24}, "shares_at_the_fermi_level_percent": {"Nb 4d": 57, "S 3p": 31, "Pd 4d": 6, "the rest": 6}, "states_at_the_fermi_level_per_eV_per_atom_of_its_element": {"Pd 4d": 0.13, "Nb 4d": 0.58, "S 3p": 0.13}}, "structure": {"cell": {"a": 12.42, "b": 3.306, "c": 15.803, "beta": 108.31}, "sites": [["Pd", "2a", 0, 0, 0], ["Pd", "2c", 0, 0, 0.5], ["Nb", "4i", 0.1436, 0, 0.3751], ["Nb", "4i", 0.4317, 0, 0.8182], ["S", "4i", 0.0816, 0, 0.8853], ["S", "4i", 0.1696, 0, 0.1184], ["S", "4i", 0.2565, 0, 0.6902], ["S", "4i", 0.3548, 0, 0.4974], ["S", "4i", 0.4914, 0, 0.3076]], "relaxed_in": "r²SCAN", "starting_structure": "a calculated one from the Materials Project"}, "ground_state": {"method": "r²SCAN", "program": "our DFT code", "energy_above_hull_meV_per_atom": 2, "magnetic_order": "none"}, "notes_on_the_results": {"notes": ["Part of Nb 4d lies far down, among the s bands, which pull its lower mark down to −9.6 eV, and can pull its centre too, which comes out at −3.45 eV, so neither is given as a value.", "Within 1.5 eV of the Fermi level the density of states, per eV and atom and averaged over about 0.1 eV, is highest (1.09) at the lower end of that range. Within 1.5 eV of the Fermi level it is lowest (0.14) at +0.15 eV."]}, "run_times": {"this_property": ["Our DFT code, r²SCAN single point with density of states (16 atoms, 11×11×11 k-mesh, 21×21×21 k-mesh for the density of states): 5.0 min on 16 vCPUs (AMD EPYC)."]}}